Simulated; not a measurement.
{"formula": "Ca9CdO10", "space_group": "C2/m", "property": "point defect", "of": {"defect": "interstitial H"}, "method": {"name": "r²SCAN supercell at one k-point, searched from several starting structures in PBEsol, corrected for its size, and set against HSE06's band edges", "program": "VASP 6.6.1, with our DFT code for the band edges and the permittivity, and pydefect 0.10.1 for the correction", "known_error": "Hydrogen's levels were 0.07 eV from measured ones on average in eight semiconductors, though in wide gaps it came out deep where a shallow state is also seen; formation energies were 0.5 eV off for Schottky and Frenkel pairs, nearly all in halides, and a like calculation of neutral oxygen vacancies was 0.8 eV off."}, "notes": ["Charges from +1 to −1 were calculated, in a supercell of 60 atoms whose images lie 9.6 Å apart. There, at one mean-value k-point, away from Γ, VASP relaxed eleven defect structures with PBEsol, and then, with r²SCAN, the best at each charge that the defect held. A relaxation stops, often at its first step in the second functional, once it is predicted to gain under 4 meV more in the first or 8 meV in the second, and that gain is counted. One that runs out of steps may have up to 50 meV left. The size correction (after Kumagai and Oba) uses a static permittivity of 14.3.", "Only its likeliest places were calculated, so a lower one may have been missed. Only the nearest neighbours are listed, so longer bonds may be left out. HSE06 often makes so wide a gap too narrow, by a few tenths of an eV or, in the widest, by over 2 eV, so levels may lie further from one edge or both than is given, and one just inside the true gap may be missed. The edges' error also passes into the formation energies of charged states, and of those with a shallow or localised carrier.", "The remaining notes are on the crystal's structure and ground state.", "The gap in r²SCAN is typically 20 to 30% too narrow, by our tests."], "values": {"host_band_gap_eV": 5.09, "stable_charges": [1, -1], "transition_levels": [{"charges": "+1/-1", "above_valence_band_eV": 3.66, "below_conduction_band_eV": 1.43}], "formation_energy_with_fermi_level_at_valence_band_top_eV": {"+1": -1.21, "0": 2.69, "-1": 6.11}, "formation_energy_with_fermi_level_in_mid_gap_eV": 1.33, "growth_for_these_energies": {"favours_the_defect": "most", "chemical_potentials_from_elements_at_0_K_eV": {"H": -0.71}, "in_equilibrium_with": ["H₂ gas at 1000 K and 1 bar"]}, "capture_of_a_carrier": {"charge_before": -1, "captures": "hole", "zero_phonon_line_eV": 3.42, "relaxation_energy_eV": 1.92, "mean_phonon_energy_meV": null, "huang_rhys_factor": null, "classical_barrier_to_nonradiative_capture_eV": null, "emission_peak_if_radiative_eV": 1.5, "emission_width_at_300_K_eV": 0.8}}, "structure": {"cell": {"a": 5.859, "b": 16.909, "c": 5.859, "beta": 109.48}, "sites": [["Ca", "2a", 0, 0, 0], ["Ca", "4g", 0, 0.2006, 0], ["Ca", "4g", 0, 0.4008, 0], ["Ca", "4h", 0, 0.0994, 0.5], ["Ca", "4h", 0, 0.301, 0.5], ["Cd", "2d", 0, 0.5, 0.5], ["O", "4i", 0.2477, 0, 0.7522], ["O", "8j", 0.2481, 0.1006, 0.248], ["O", "8j", 0.2501, 0.1998, 0.75]], "relaxed_in": "r²SCAN", "starting_structure": "a guess, made by putting other elements into another crystal's structure, and relaxing or resizing it with learned potentials"}, "ground_state": {"method": "r²SCAN", "program": "our DFT code", "energy_above_hull_meV_per_atom": 0, "magnetic_order": "none"}, "notes_on_the_results": {"notes": ["Aligned by the mean electrostatic potential, HSE06's valence-band top lies 0.70 eV below r²SCAN's, and its conduction-band bottom 0.22 eV above r²SCAN's, whose gap is 4.17 eV with the supercell's settings. Unless it is said below, a deep level stays put while those edges move, so its depth changes by that edge's shift.", "The level (+1/−1) takes more than one electron at once (negative U), and there the charge 0 lies 0.24 eV higher.", "At a charge of +1, it has 1 O at 0.96 Å. At a charge of −1, it has 1 Cd at 1.78 Å and 3 Ca at 2.12 Å.", "At a charge of −1 the defect can capture a hole from the valence-band top, which frees 3.42 eV. The atoms then rearrange, by 6.2 amu^½ Å in mass-weighted distance, and give 1.92 eV to phonons, so the emission peaks at 1.50 eV. Of that relaxation, 0.41 eV is the correction for the cell's size, mostly for the ions' polarisation beyond it. The motion and its forces are only those within the cell. An atom moves by 1.5 Å or more, so that distance is too long if a like site lies nearer. By the forces that set off that motion, the phonons' mean energy is 36 meV, and so the Huang–Rhys factor is 54. That makes the band 0.62 eV wide at half its height in the cold, and 0.80 eV at 300 K. The two states' parabolas cross 0.29 eV up, which is the classical barrier to capture without light. Any error in HSE06's gap passes into these energies. This capture is at the level (0/−1), 3.42 eV above the valence-band top and 1.67 eV below the conduction-band bottom. That isn't among the levels above, since the state at a charge of 0 misses being stable by 0.24 eV where it comes nearest. In that state, with one unpaired electron and 48% of the atoms' spin on one Cd and one O, it has 1 O at 1.02 Å. One pair of parabolas doesn't describe so long a move, so the phonons' energy, the Huang–Rhys factor and the barrier can't be trusted. The hole is taken from its band's edge, though by this method it first traps itself in this crystal, by 0.51 eV, which would lower the zero-phonon line by as much. In our tests in GaN, this method's emission peaks were 0.15 to 0.9 eV too low.", "H₂ is taken as no richer than at 1000 K and 1 bar, and all else is at 0 K. Steam and hydrogen's other gaseous compounds are counted only as solids at 0 K, so in a crystal that hydrogen reduces easily the true formation energy is higher. With the Fermi level less than 1.21 eV above the valence-band top its energy is below zero, so it would form until it had pushed the Fermi level back."]}, "run_times": {"this_property": ["Our DFT code, r²SCAN single point (20 atoms, 40 k-points): 22 s on 4 vCPUs (Intel Xeon).", "Our DFT code, HSE06 single point with band energies (20 atoms, 24 k-points, bands at 4 k-points): 3.2 min on 16 vCPUs (Intel Xeon).", "Our DFT code, r²SCAN single point with band energies (20 atoms, 75 k-points, bands at 4 k-points): 43 s on 4 vCPUs (Intel Xeon).", "Our DFT code, r²SCAN DFPT Γ-point phonons, permittivity and Born charges with their ground state (20 atoms, 40 k-points, further k-points of its own for the field's response): 29 s on 16 vCPUs (AMD EPYC).", "pydefect, finite-size charge corrections, 12 runs: 3 to 4 s each on 4 vCPUs (AMD EPYC), summing to 38 s.", "Its runs, timed or not, include those on the perfect crystal, and any on an element, but not those behind its hull of competing phases."]}}